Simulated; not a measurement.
{"formula": "LiMg6ScO8", "space_group": "P4/mmm", "property": "effective masses", "method": {"name": "r²SCAN without spin–orbit coupling or phonons, as the bare bands' conductivity masses, averaged over each edge's carriers at 300 K", "program": "The DFT code and BoltzTraP2 26.3.1", "known_error": "In our tests against HSE06 with spin–orbit coupling, r²SCAN's mean masses were 8% off for the electrons of 12 semiconductors and 13% off for the holes of nine, which were mostly too light."}, "notes": ["A carrier's mass is the harmonic mean over directions.", "The distance to the next band is the least at one k-point, among the states within 0.1 eV of the edge.", "Values are capped at 50 mₑ. A heavier mass is only rough, and the interpolation's noise can make it far too light.", "The calculated cell is nearly 8 copies of a smaller one. That folds the bands, so the next band can be the same one, brought from another wavevector.", "The remaining notes are on the crystal's structure and ground state.", "The gap in r²SCAN is typically 20 to 30% too narrow, by our tests."], "structure": {"cell": {"a": 4.202, "c": 8.53}, "sites": [["Li", "1a", 0, 0, 0], ["Mg", "1b", 0, 0, 0.5], ["Mg", "1d", 0.5, 0.5, 0.5], ["Mg", "4i", 0, 0.5, 0.252], ["Sc", "1c", 0.5, 0.5, 0], ["O", "2e", 0, 0.5, 0.5], ["O", "2f", 0, 0.5, 0], ["O", "2g", 0, 0, 0.2583], ["O", "2h", 0.5, 0.5, 0.2488]], "relaxed_in": "r²SCAN", "starting_structure": "a calculated one, made by putting other elements into a structure from the Materials Project or the Crystallography Open Database and relaxing it with the learned potential PET-OMat"}, "values": {"electron_mass_mₑ": 0.94, "electron_masses_by_direction_mₑ": {"in the ab plane": 0.63, "along c": "over 50"}, "electron_density_of_states_mass_mₑ": 2.1, "effective_density_of_conduction_states_at_300_K_per_cm3": 7.7e+19, "distance_to_the_next_conduction_band_eV": 0.13, "hole_mass_mₑ": 2.2, "hole_masses_by_direction_mₑ": {"in the ab plane": 2.5, "along c": 1.7}, "hole_density_of_states_mass_mₑ": 2.2, "effective_density_of_valence_states_at_300_K_per_cm3": 8.1e+19, "distance_to_the_next_valence_band_eV": 0.03}, "ground_state": {"method": "r²SCAN", "program": "dft", "energy_above_hull_meV_per_atom": 23, "magnetic_order": "none"}, "notes_on_the_results": {"notes": ["Electrons: 0.63 mₑ in the ab plane and over 3600 along c, with a harmonic mean of 0.94. Their density-of-states mass, with all bands and valleys, is 2.11 mₑ. At the edge's own wavevector, the next band lies 0.22 eV higher. Among the states within 0.1 eV of the edge, that vertical distance falls to about 0.13 eV."]}, "run_times": {"this_property": ["r²SCAN single point with band energies, 2 runs (16 atoms, 64 k-points): 14 s (bands at 5 k-points) and 19 s (bands at 50 k-points) on 4 vCPUs (Intel Xeon).", "r²SCAN single point with band energies, 4 runs (16 atoms, 64 k-points): from 10 s (bands at 232 k-points) to 20 s (bands at 320 k-points) on 16 vCPUs (Intel Xeon), summing to 60 s.", "BoltzTraP2, band interpolation and Boltzmann transport (16 atoms, 8 bands, 517 irreducible k-points): 28 s on 4 vCPUs (AMD EPYC).", "Together these used 20 vCPU-minutes."]}}